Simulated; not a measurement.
{"formula": "NaNpSeS", "space_group": "R3m", "property": "effective masses", "method": {"name": "r²SCAN+rVV10 without spin–orbit coupling or phonons, as the bare bands' conductivity masses, averaged over each edge's carriers at 300 K", "program": "The DFT code and BoltzTraP2 26.3.1", "known_error": "We have no test on magnets or on f bands, whose masses depend strongly on the functional."}, "notes": ["A carrier's mass is the harmonic mean over directions.", "The distance to the next band is the least at one k-point, among the states within 0.1 eV of the edge.", "The masses are averaged over magnetic domains.", "The moments are held in their order, which a real crystal may have lost at 300 K. Another order, even of nearly the same energy, can halve or double a heavy mass.", "In reality an actinide's 5f bands are much changed by spin–orbit coupling and by correlation, which are left out, so the figures for any edge that is made of them are only a rough guide.", "The remaining notes are on the crystal's structure and ground state.", "A partly filled 5f shell has several states in r²SCAN, and a calculation can end in one that is up to 0.1 eV per atom above the lowest, with another gap and another ranking of the magnetic orders.", "The ground state's moments on neptunium are the spins alone, without the orbital moments that spin–orbit coupling brings. The real moments on neptunium, and their order, may be quite different, or they may vanish.", "r²SCAN puts the filled 5f levels of neptunium too high and the empty ones too low, so the real gap may be much wider than r²SCAN's.", "The ground state's two gaps alone don't show whether spin–orbit coupling has inverted the bands.", "With spin–orbit coupling a gap in r²SCAN+rVV10 is usually too narrow, unless the bands are inverted, so it needn't be nearer the real one than the gap without.", "r²SCAN+rVV10 can choose the wrong magnetic order, or give one to a crystal that really has none."], "caution": "Some of these results are doubtful; see the notes after them.", "structure": {"cell": {"a": 4.115, "c": 21.195}, "sites": [["Na", "3a", 0, 0, 0], ["Np", "3a", 0, 0, 0.1674], ["Se", "3a", 0, 0, 0.5812], ["S", "3a", 0, 0, 0.7624]], "relaxed_in": "r²SCAN+rVV10", "starting_structure": "a calculated one from the Alexandria database"}, "values": {"electron_mass_mₑ": 0.57, "electron_masses_by_direction_mₑ": {"in the ab plane": 0.4, "along c": 3.1}, "electron_density_of_states_mass_mₑ": 1.4, "effective_density_of_conduction_states_at_300_K_per_cm3": 4e+19, "distance_to_the_next_conduction_band_of_its_spin_eV": 0.04, "hole_mass_mₑ": 0.67, "hole_masses_by_direction_mₑ": {"in the ab plane": 0.46, "along c": 8.3}, "hole_density_of_states_mass_mₑ": 1.7, "effective_density_of_valence_states_at_300_K_per_cm3": 5.7e+19, "distance_to_the_next_valence_band_of_its_spin_eV": 0.3}, "ground_state": {"method": "r²SCAN+rVV10", "program": "dft", "energy_above_hull_meV_per_atom": 69, "magnetic_order": "antiferromagnetic"}, "notes_on_the_results": {"notes": ["Spin–orbit coupling, which is left out, takes much of r²SCAN+rVV10's gap, so the real masses may be far from these, and even several times lighter.", "The gap of these bands, 0.78 eV, is well under HSE06's, 1.54, so their edges may be other states than the real ones, or have other shapes.", "The magnetic cell is twice as large as the crystal's primitive cell. That folds the bands, so the next band can be the same one, brought from another wavevector.", "The remaining notes are on the crystal's structure and ground state.", "In rougher runs, whose k-points may differ, another magnetic order lies only 0.8 meV per Np above the one that is given, and has a gap in r²SCAN+rVV10 that is about 0.4 eV wider."]}, "run_times": {"this_property": ["r²SCAN+rVV10 single point with band energies, 5 runs (8 atoms, 200 k-points, spin-polarised): from 1.8 min (bands at 251 k-points) to 2.4 min (bands at 320 k-points) on 16 vCPUs (Intel Xeon), summing to 10 min.", "BoltzTraP2, band interpolation and Boltzmann transport (8 atoms, 10 bands, 582 irreducible k-points): 9 s on 4 vCPUs (Intel Xeon).", "Together these used 2.7 vCPU-hours."]}}